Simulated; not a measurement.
{"formula": "Sb2S3", "space_group": "C2/m", "property": "point defect", "of": {"defect": "Cl on S's site", "site": ["S", "4i", 0.4301, 0, 0.1468]}, "method": {"name": "HSE06 supercell at one k-point, with the atoms held where r²SCAN+rVV10 left them after a search in PBEsol, and corrected for its size", "program": "VASP 6.6.1, with our DFT code for the band gap and the permittivities, and pydefect 0.10.1 for the correction", "known_error": "Twenty donors' levels were 0.13 eV from measured ones on average, but the eight deeper than 0.1 eV were 0.3 off and the worst 1.2."}, "notes": ["Only the nearest neighbours are listed, so longer bonds may be left out.", "The remaining notes are on the crystal's structure and ground state.", "The gap in r²SCAN+rVV10 is typically 20 to 30% too narrow, by our tests."], "caution": "The crystal's structure or ground state is in some doubt; see the notes after the results.", "structure": {"cell": {"a": 14.374, "b": 3.793, "c": 9.482, "beta": 97.82}, "sites": [["Sb", "4i", 0.0068, 0, 0.2928], ["Sb", "4i", 0.2461, 0, 0.6832], ["S", "4i", 0.1509, 0, 0.1715], ["S", "4i", 0.3533, 0, 0.5034], ["S", "4i", 0.4301, 0, 0.1468]], "relaxed_in": "r²SCAN+rVV10", "starting_structure": "a guess, made by putting other elements into another crystal's structure, and relaxing or resizing it with learned potentials"}, "values": {"host_band_gap_eV": 1.76, "stable_charges": [1, -1], "transition_levels": [{"charges": "+1/-1", "above_valence_band_eV": 1.44, "below_conduction_band_eV": 0.32}]}, "ground_state": {"method": "r²SCAN+rVV10", "program": "our DFT code", "energy_above_hull_meV_per_atom": 41, "magnetic_order": "none"}, "notes_on_the_results": {"notes": ["Charges from +1 to −1 were calculated, in a supercell of 50 atoms whose images lie 9.5 Å apart. There, at one mean-value k-point, away from Γ, VASP relaxed twelve defect structures with PBEsol, and then, with r²SCAN+rVV10, the best at each charge that the defect held. A relaxation stops, often at its first step in the second functional, once it is predicted to gain under 4 meV more in the first or 8 meV in the second, and that gain is counted. One that runs out of steps may have up to 50 meV left. The size correction (after Kumagai and Oba) uses a static permittivity of 7 to 92 by axis. Of three sites it is on the one that is lowest at a charge of +1, by 0.36 and 0.44 eV in PBEsol. Its other charges were started only there, and on another site its levels may differ.", "VASP then ran HSE06 on three of the defect's structures and on the perfect cell, with the atoms held. Those are the states that were stable in r²SCAN or might become so, and the hybrid hasn't tested any other charge. The valence-band top is the perfect cell's highest level, moved by r²SCAN's step from its k-point to the true top, and the gap of 1.8 eV is HSE06's by our DFT code. These values leave out spin–orbit coupling, which narrows the ground state's gap by 0.04 eV.", "As the Fermi level rises through the gap, the defect's charge goes from +1 to −1. (+1/−1) lies 1.44 eV above the valence-band top and 0.32 eV below the conduction-band bottom. It takes more than one electron at once (negative U), and there the charge 0 lies 0.16 eV higher.", "Counting from the valence-band top, the study from r²SCAN+rVV10's energies, in the same gap, has (+1/−1) at 1.43 eV.", "At a charge of +1, it has 2 Sb at 2.71 to 2.82 Å, where S had 2 Sb at 2.51 Å. At a charge of −1, it has 1 Sb at 2.48 Å, where S had 2 Sb at 2.51 Å (of which 1 Sb is now 3.40 Å away), and lies 0.5 Å off the site.", "The remaining notes are on the crystal's structure and ground state.", "Started from a learned potential's guess instead, DFT relaxes the crystal into another form, with space group C2/m and 24.91 Å³ per atom, which is 13 meV per atom lower.", "The crystal lies 41 meV per atom above another structure of this formula, one from the Materials Project in space group Pnma."]}, "run_times": {"this_property": ["Our DFT code, r²SCAN single point, 2 runs (10 atoms): 8 s (40 k-points) and 14 s (144 k-points) on 4 vCPUs (AMD EPYC).", "Our DFT code, r²SCAN single point with band energies (10 atoms, 40 k-points, bands at 98 k-points): 8 s on 16 vCPUs (AMD EPYC).", "Our DFT code, r²SCAN single point with band energies, 4 runs (10 atoms): from 8 s (40 k-points, bands at 10 k-points) to 21 s (80 k-points, bands at 4 k-points) on 4 vCPUs (AMD EPYC), summing to 55 s.", "Our DFT code, HSE06 single point with band energies (10 atoms, 60 k-points, bands at 6 k-points): 2.8 min on 16 vCPUs (AMD EPYC).", "Our DFT code, r²SCAN DFPT Γ-point phonons, permittivity and Born charges with their ground state (10 atoms, 108 k-points, further k-points of its own for the field's response): 50 s on 16 vCPUs (AMD EPYC).", "Our DFT code, r²SCAN DFPT Γ-point phonons with their ground state (10 atoms, 432 k-points): 79 s on 16 vCPUs (AMD EPYC).", "pydefect, finite-size charge corrections, 13 runs: 3 to 4 s each on 4 vCPUs (AMD EPYC), summing to 46 s.", "Its runs, timed or not, include those on the perfect crystal, and the semilocal search for the defect's structures."]}}